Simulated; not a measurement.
{"step": "CHCHCCHCC* → CCHCC* + C2H2*", "face": "Ir(100)", "about": "Part of a network of reactions for the thermal atomic layer deposition of Ir on itself. The slab was cut from the crystal at rev-vdW-DF2's lattice (a = 3.859 Å), and is 7.7 Å thick, with its lowest 60% of atoms held. In rev-vdW-DF2 its surface energy is 22% above that of the lowest face that was tried, (111). In rev-vdW-DF2's tests of this slab with Cl, CO and an adatom, a finer k-mesh than the energies' moved an energy of adsorption by up to 0.009 eV (0.5%), a wider cell (where the site was the same) by 0.02 eV (0.9%), and more held layers by 0.06 eV (3.3%), where the percentages are of those energies' mean size. This face is as it was cut. A real clean Ir(100) takes on a denser, nearly hexagonal top layer, which many adsorbates undo, and which wasn't calculated.", "method": "Plane-wave PAW DFT in our DFT code. rev-vdW-DF2 made the structures and vibrations, from starts that learned potentials proposed, and r²SCAN+rVV10, optB88-vdW and RPBE are single points on those structures. optB88-vdW is close kin to rev-vdW-DF2, so their agreement shows little, and RPBE has no dispersion, so it binds large fragments too weakly. A star marks what is adsorbed. Each fragment is alone in its cell on a clean face, where a film that grows is crowded and rough. Energies are electronic, with no zero-point energy unless they say so. The slab is Ir80, with its lowest 48 atoms held, in a cell of 1.19 nm² by 25 Å, with a dipole correction. Its k-mesh is 2×2 shifted for structures and 3×3 shifted for energies, which are extrapolated from a Gaussian smearing of 0.2 eV. Each energy had a search for lower electronic states. rev-vdW-DF2's also tested for a magnet, and the other methods have spin only where it found one. Wavenumbers are with the slab held still, so by the reduced mass the stretch of a bond to one of its atoms is too low, by up to about half where that atom is much the lighter. Reactants and products are each at their lowest found, and apart, from runs that aren't among those timed here. Atoms count as bonded within 1.22 times the sum of their covalent radii plus 0.1 Å, and hollows of different stacking aren't told apart.", "search": "The learned potential PET-MAD began 18 scans and 40 guesses with the bonds half made, and refined the lowest, which it also tried at 24 other places. Another learned potential climbed from 32 copies of the lowest tops. DFT tried 2 of the lowest paths, and a lower one may exist. Moves between sites and conformers are taken to be faster than the step. One calculator jumped between all these structures, which is the likely cause of any warning on its trajectory's energy.", "known_errors": ["Against 15 barriers of small molecules on Ru, Rh, Ir and NiAl, derived from measurements (three are those of functionals that match molecular beams, one of them RPBE), the mean absolute error was 0.41 eV (46% of the mean size) in rev-vdW-DF2, 0.50 (55%) in r²SCAN+rVV10, 0.35 (39%) in optB88-vdW and 0.16 (18%) in RPBE. On average rev-vdW-DF2 put the 7 from the gas 0.56 eV (77%) too low, the 5 splittings on the surface 0.29 eV (31%) too low and the 3 recombinations 0.28 eV (22%) too high. In rev-vdW-DF2, 29 differences between them of over 0.2 eV (0.87 on average) were 58% off, and 86% had the right sign. So rev-vdW-DF2 missed our pass mark (0.2 eV and 25%, with differences under 50% off and 85% right in sign). RPBE met it. Trends between faces are barely tested. No measured case had a halogen, a precursor or a large ligand, or was on Mo or a silicide.", "A random 162 steps were searched again on PET-MAD alone, about three times as hard and from another seed. In rev-vdW-DF2 its top was over 0.1 eV lower (about 14% of a typical barrier) in 24, and that much higher in 11. Only 10 of the lower ones were converged saddles that lead to the products, and those were at most 0.5 eV lower.", "As a test of the program alone, VASP made r²SCAN+rVV10 single points on the same structures for 1099 steps of smaller fragments without spin. Its barriers differed from our DFT code's by a mean 0.004 eV (0.6% of their mean size), and by at most 0.03."], "outcome": "The top is a saddle that was converged on DFT's forces, with a negative curvature along its mode. DFT relaxations from its two sides gave the structures before and after it. Those could stop at 0.05 eV/Å, so either may be a shelf and no true minimum.", "top_above_the_reactants_eV": {"rev-vdW-DF2": 1.3, "r²SCAN+rVV10": 1.33, "optB88-vdW": 1.31, "RPBE": 1.31, "range": "0.03 eV, 2% of their mean size (0.03 eV without RPBE)"}, "reaction_energy_eV": {"rev-vdW-DF2": 0.06, "r²SCAN+rVV10": 0.03, "optB88-vdW": 0.06, "RPBE": 0.02, "range": "0.04 eV, of values near zero (0.03 eV without RPBE)", "signs": "too near zero to tell"}, "rates": {"about": "By transition-state theory, at kT/h over the highest in free energy of the top and the two sides, with no tunnelling, diffusion or count of equivalent paths. Where two fragments meet, a constant is per site, and is to be multiplied by both coverages. The adsorbate's atoms vibrate harmonically on a rigid slab, with imaginary modes and those under 50 cm⁻¹ raised to that, which understates the entropy of what is loosely bound.", "°C": [200, 300, 400], "forward": {"rev-vdW-DF2_zero_point_change_to_the_top_eV": -0.07, "rev-vdW-DF2_prefactor_over_the_top_at_300_°C_per_s": "9.2e+12", "log10_rate_constant_per_s": {"rev-vdW-DF2": [-0.1, 2.2, 3.9], "r²SCAN+rVV10": [-0.4, 2.0, 3.6], "optB88-vdW": [-0.2, 2.1, 3.8], "RPBE": [-0.2, 2.1, 3.8], "range": [0.3, 0.2, 0.3], "range_without_RPBE": [0.3, 0.2, 0.3]}}, "backward": {"rev-vdW-DF2_zero_point_change_to_the_top_eV": -0.02, "rev-vdW-DF2_prefactor_over_the_top_at_300_°C_per_s": "7.2e+12", "log10_rate_constant_per_s": {"rev-vdW-DF2": [-0.2, 2.1, 3.8], "r²SCAN+rVV10": [-0.8, 1.6, 3.3], "optB88-vdW": [-0.3, 2.0, 3.7], "RPBE": [-0.6, 1.8, 3.4], "range": [0.6, 0.5, 0.5], "range_without_RPBE": [0.6, 0.5, 0.5]}}}, "in_rev-vdW-DF2": {"apart": {"CHCHCCHCC*": "C to 4 Ir; C to 2 Ir (×3); C to 1 Ir (×2)", "C2H2*": "C to 2 Ir (×2)", "CCHCC*": "C to 2 Ir (×3); C to 1 Ir"}, "along_the_path": {"before": {"eV_against_the_top_on_the_structures_mesh": -1.3, "parting_C5–C6_Å": 1.44, "bonded": "C to 4 Ir; C to 2 Ir (×3); C to 1 Ir (×2)"}, "top": {"eV_against_the_top_on_the_structures_mesh": 0.0, "parting_C5–C6_Å": 2.07, "bonded": "C to 2 Ir (×5); C to 1 Ir"}, "after": {"eV_against_the_top_on_the_structures_mesh": -0.54, "parting_C5–C6_Å": 2.81, "bonded": "C to 2 Ir (×4); C to 1 Ir; C to 3 Ir"}}, "at_the_top": {"bonds_to_the_slab_Å": {"C1–Ir(s)": [2.03, 2.05], "C2–Ir(s)": [2.02, 2.19], "C3–Ir(s)": [2.3], "C5–Ir(s)": [1.97, 2.02], "C6–Ir(s)": [2.12, 2.28], "C8–Ir(s)": [2.04, 2.16]}, "own_bonds_Å": {"C1–C2": 1.42, "C2–C3": 1.44, "C3–H4": 1.09, "C3–C5": 1.48, "C6–H7": 1.1, "C6–C8": 1.43, "C8–H9": 1.1}, "bader_charge_e": -1.03, "bader_charges_e": {"C1": -0.28, "C2": -0.27, "C3": -0.02, "H4": 0.09, "C5": -0.26, "C6": -0.2, "H7": 0.07, "C8": -0.23, "H9": 0.07}, "work_function_eV": {"clean": 5.81, "with_it": 5.1}, "d_band_centre_of_the_bonded_atoms_when_clean_eV": -2.02, "largest_move_of_a_slab_atom_Å": 0.15, "wavenumbers_cm-1": "437i 186 315 327 341 378 404 433 466 472 484 531 601 636 763 785 859 905 1033 1043 1157 1164 1210 1328 2992 3024 3047", "structure_Å": "C1 0.00 0.00 1.20; C2 -0.17 -1.38 1.50; C3 0.49 -2.57 1.98; H4 1.17 -2.57 2.84; C5 -0.01 -3.83 1.39; C6 0.90 -5.66 1.72; H7 1.52 -5.57 2.63; C8 -0.04 -6.73 1.61; H9 -0.15 -7.38 2.49; Ir(s) -1.36 1.06 0.10; Ir(s) 1.36 1.03 0.11; Ir(s) -1.51 -1.64 0.01; Ir(s) 1.47 -1.70 0.08; Ir(s) -1.42 -4.32 0.11; Ir(s) 1.45 -4.40 0.11; Ir(s) 1.44 -7.17 0.11; Ir(s) -1.36 -7.06 0.10"}}, "run_times": ["a search for a fragment's poses with the learned potential PET-MAD (89 atoms): 889 s on 16 vCPUs (Intel Xeon).", "a search for a step's saddles with the learned potential PET-MAD (89 atoms): 410 s on 16 vCPUs (Intel Xeon).", "rev-vdW-DF2 search for a saddle and its ends in our DFT code, with the learned potential PET-MAD choosing the steps (89 atoms): 945 s on 16 vCPUs (Intel Xeon).", "rev-vdW-DF2 relaxation of a slab in our DFT code (80 atoms): 58 s on 16 vCPUs (Intel Xeon).", "rev-vdW-DF2 single point on a slab in our DFT code, with a search for lower electronic states, 3 runs (80 to 89 atoms): 29 to 762 s each on 16 vCPUs (AMD EPYC, Intel Xeon).", "r²SCAN+rVV10 single point on a slab in our DFT code, with a search for lower electronic states, 2 runs (80 to 89 atoms): 193 to 331 s each on 16 vCPUs (AMD EPYC, Intel Xeon).", "optB88-vdW single point on a slab in our DFT code, with a search for lower electronic states, 2 runs (80 to 89 atoms): 49 to 93 s each on 16 vCPUs (AMD EPYC).", "RPBE single point on a slab in our DFT code, with a search for lower electronic states, 2 runs (80 to 89 atoms): 56 to 114 s each on 16 vCPUs (AMD EPYC, Intel Xeon).", "searches for saddles and their ends with a learned potential, and not DFT (89 atoms): 19 s on one shared H100.", "rev-vdW-DF2 force constants of an adsorbate by finite differences in our DFT code, 2 runs (89 atoms): 670 to 1,106 s each on 16 vCPUs (AMD EPYC, Intel Xeon)."]}